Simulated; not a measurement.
{"formula": "ScIr5Ga4", "space_group": "P4/mmm", "property": "plasma frequency and Fermi velocity", "method": {"name": "r²SCAN", "program": "The DFT code and BoltzTraP2 26.3.1", "known_error": "In our tests on 28 metals, its plasma frequencies missed the measured ones by 13% in the median and were mostly too high, most of all in the magnets Fe and FeSn, at 1.7 and 2.6 times the measured."}, "notes": ["BoltzTraP2 interpolated the bands from 2277 irreducible k-points. The sums over the Fermi surface are at 300 K, without spin–orbit coupling. The plasma frequency is Drude's, unscreened. All electrons are taken to have one mean free path λ, which isn't calculated. Correlations that make electrons heavier are left out."], "values": {"plasma_frequency_eV": 4.96, "rms_fermi_velocity_1e5_m_per_s": 7.41, "resistivity_times_mean_free_path_1e-16_ohm_m2": 16.5, "lowest_plasma_frequency_eV": 4.45, "highest_plasma_frequency_eV": 5.2, "resistivity_times_mean_free_path_along_best_axis_1e-16_ohm_m2": 15.3, "resistivity_times_mean_free_path_along_worst_axis_1e-16_ohm_m2": 19.5}, "structure": {"cell": {"a": 2.996, "c": 16.059}, "sites": [["Sc", "1a", 0, 0, 0], ["Ir", "1d", 0.5, 0.5, 0.5], ["Ir", "2h", 0.5, 0.5, 0.1189], ["Ir", "2h", 0.5, 0.5, 0.3111], ["Ga", "2g", 0, 0, 0.2088], ["Ga", "2g", 0, 0, 0.4035]], "relaxed_in": "r²SCAN", "starting_structure": "a calculated one from the Alexandria database"}, "ground_state": {"method": "r²SCAN", "program": "dft", "energy_above_hull_meV_per_atom": 39, "magnetic_order": "none"}, "notes_on_the_results": {"notes": ["The plasma frequency is 5.20 eV in the ab plane and 4.45 along c, with a root mean square of 4.96. On their own k-mesh, these sums have 0.25 states per eV and atom at the Fermi level.", "The resistivity times λ is 15.3 × 10⁻¹⁶ Ω m² in the ab plane and 19.5 along c, with a harmonic mean of 16.5."]}, "run_times": {"this_property": ["r²SCAN single point with band energies (10 atoms, 324 k-points, bands at 63 k-points): 19 s on 4 vCPUs (AMD EPYC).", "r²SCAN single point with band energies, 9 runs (10 atoms, 324 k-points): from 9 s (bands at 156 k-points) to 24 s (bands at 1,138 k-points) on 16 vCPUs (AMD EPYC), summing to 2.5 min.", "BoltzTraP2, band interpolation and Boltzmann transport, 5 runs (10 atoms, 10 bands): from 17 s (63 irreducible k-points) to 54 s (2,277 irreducible k-points) on 4 vCPUs (Intel Xeon), summing to 2.4 min.", "Together these used 50 vCPU-minutes."]}}